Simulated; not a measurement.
{"formula": "Pd2P2O7", "space_group": "C2/m", "property": "band gap", "method": {"name": "HSE06, without phonons or spin–orbit coupling, but for the values that name the coupling", "program": "dft", "known_error": "We have no test on such crystals, and in our tests on nine compounds of Pd, Pt or Ir without moments, none an oxide, fluoride or chloride, HSE06 missed the measured gap by 0.3 eV on average, either way."}, "notes": ["If this gap lies between the filled and the empty d levels of Pd, excitations within that shell can absorb light far below it.", "HSE06's band edges were sought on its k-mesh, at points where the ground state's bands lie at or near their edges, and where its own levels pointed to a narrower gap. So a place that symmetry doesn't fix is usually taken from those bands, and is only rough.", "Coordinates of k are in the reciprocal axes of the conventional cell."], "structure": {"cell": {"a": 7.978, "b": 8.468, "c": 4.498, "beta": 113.31}, "sites": [["Pd", "4g", 0, 0.3137, 0], ["P", "4i", 0.1746, 0, 0.4175], ["O", "2c", 0, 0, 0.5], ["O", "4i", 0.342, 0, 0.7476], ["O", "8j", 0.1802, 0.1491, 0.2387]], "relaxed_in": "r²SCAN", "starting_structure": "a calculated one from the Alexandria database"}, "values": {"band_gap_eV": 2.77, "gap_type": "direct", "valence_top_at": "near k = (0.86, 0, −0.41)", "conduction_bottom_at": "near k = (0.86, 0, −0.41)", "least_direct_gap_eV": 2.77, "band_gap_with_spin_orbit_eV": 2.77}, "ground_state": {"method": "r²SCAN", "program": "dft", "energy_above_hull_meV_per_atom": 46, "band_gap_eV": 1.04, "magnetic_order": "none"}, "notes_on_the_results": {"notes": ["The conduction bands are as low at the zone-boundary point k = (1, 0, −0.5), to within 0.01 eV.", "Spin–orbit coupling doesn't change the gap in r²SCAN on this structure, and so is taken not to change HSE06's.", "The remaining notes are on the crystal's structure and ground state.", "The crystal lies 46 meV per atom above another structure of this formula, one from the Materials Project in space group C2/c."]}, "run_times": {"this_property": ["HSE06 single point with band energies (11 atoms, 147 k-points, bands at 8 k-points): 26 s on 16 vCPUs (AMD EPYC).", "r²SCAN+SOC single point with band energies (11 atoms, 75 k-points, with a search for the band edges over many further k-points): 10 s on 16 vCPUs (AMD EPYC).", "Together these used 9.6 vCPU-minutes.", "Of these, the runs added for a study of the band edges with spin–orbit coupling (methods run: r²SCAN+SOC) used 2.7 vCPU-minutes.", "A calculation may also rest on runs that weren't added for it."]}}